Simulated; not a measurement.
{"formula": "Ni4Pd3Pt2", "space_group": "C2/m", "property": "magnetic moments under pressure", "method": {"name": "r²SCAN, from cells of slightly less and more volume with the shape and atoms relaxed, at 0 K", "program": "dft", "known_error": "In our tests of r²SCAN on three strongly magnetic metals, the net moment's fall with pressure was within 12% of the measured one in two of them, but three times too small in YFe₂, and in 29 crystals whose d ln m/d ln V was 1 or more, another meta-GGA found no magnetic order in half, and typically differed by a factor of two in the rest."}, "notes": ["The values leave out spin–orbit coupling.", "The remaining notes are on the crystal's structure and ground state.", "r²SCAN can give a metal moments that are too large, or that the real one lacks, and can choose the wrong order."], "structure": {"cell": {"a": 8.191, "b": 3.83, "c": 7.932, "beta": 105.36}, "sites": [["Ni", "4i", 0.0004, 0, 0.6682], ["Ni", "4i", 0.3364, 0, 0.1122], ["Pd", "2a", 0, 0, 0], ["Pd", "4i", 0.3343, 0, 0.4371], ["Pt", "4i", 0.3287, 0, 0.7842]], "relaxed_in": "r²SCAN", "starting_structure": "a calculated one from the Alexandria database"}, "values": {"log_moment_slope_with_log_volume": 0.53, "hydrostatic_bulk_modulus_GPa": 192}, "ground_state": {"method": "r²SCAN", "program": "dft", "energy_above_hull_meV_per_atom": 31, "magnetic_order": "ferromagnetic"}, "notes_on_the_results": {"notes": ["With 2% less and more volume (steps of 0.02 in ln V), and the shape and atoms relaxed, in the same magnetic order, the pressure changes by +4.04 and −3.65 GPa, which is a bulk modulus of 192 GPa. Each 1% of volume changes a by 0.36%, b by 0.33% and c by 0.33%, and the angles too.", "The integral of the spin density's size, which is 0.71 μB per atom, changes by −1.08% when squeezed and by +1.04% when stretched, so d ln m/d ln V is 0.53. The net moment changes by −0.056 and +0.055 μB per formula unit."]}, "run_times": {"this_property": ["r²SCAN relaxation in a fixed cell, 9 runs (9 atoms, 768 k-points, spin-polarised): from 43 s (1 step) to 1.9 min (3 steps) on 16 vCPUs (Intel Xeon), summing to 12 min."]}}